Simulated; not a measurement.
{"formula": "ZnBeSe2", "space_group": "I-42d", "property": "point defect", "of": {"defect": "Al on Zn's site"}, "method": {"name": "r²SCAN supercell at one k-point, searched from several starting structures in PBEsol, corrected for its size, and set against HSE06's band edges", "program": "VASP 6.6.1, with our DFT code for the band edges and the permittivity, and pydefect 0.10.1 for the correction", "known_error": "Twenty donors' levels were 0.15 eV from measured ones on average, but the seven deeper than 0.1 eV were 0.4 off and the worst 1.4; formation energies were 0.5 eV off for Schottky and Frenkel pairs, nearly all in halides, and a like calculation of neutral oxygen vacancies was 0.8 eV off."}, "notes": ["Charges from +1 to −1 were calculated, in a supercell of 48 atoms whose images lie 10.1 Å apart. There, at one mean-value k-point, away from Γ, VASP relaxed twelve defect structures with PBEsol, and then, with r²SCAN, the best at each charge that the defect held. A relaxation stops, often at its first step in the second functional, once it is predicted to gain under 4 meV more in the first or 8 meV in the second, and that gain is counted. One that runs out of steps may have up to 50 meV left. The size correction (after Kumagai and Oba) uses a static permittivity of 8.6 to 8.7 by axis.", "The remaining notes are on the crystal's structure and ground state.", "The gap in r²SCAN is typically 20 to 30% too narrow, by our tests."], "caution": "Some of these results are doubtful; see the notes after them.", "values": {"host_band_gap_eV": 3.61, "stable_charges": null, "transition_levels": [{"charges": "+1/0", "above_valence_band_eV": null, "below_conduction_band_eV": null}, {"charges": "0/-1", "above_valence_band_eV": null, "below_conduction_band_eV": null}], "formation_energy_with_fermi_level_at_valence_band_top_eV": {"+1": -1.52, "0": null, "-1": 4.77}, "formation_energy_with_fermi_level_in_mid_gap_eV": 0.28, "growth_for_these_energies": {"favours_the_defect": "most", "chemical_potentials_from_elements_at_0_K_eV": {"Al": -0.07, "Zn": 0.0}, "in_equilibrium_with": ["the phases into which the crystal would decompose, in its place", "elemental Zn", "solid ZnSe from the Materials Project", "solid ZnAl₂Se₄ from the Materials Project"]}, "unpaired_electrons": {"+1": 0, "0": 1, "-1": 0}}, "structure": {"cell": {"a": 5.434, "c": 10.711}, "sites": [["Zn", "4a", 0, 0, 0], ["Be", "4b", 0, 0, 0.5], ["Se", "8d", 0.2815, 0.25, 0.125]], "relaxed_in": "r²SCAN", "starting_structure": "a calculated one, made by putting other elements into a structure from the Materials Project or the Crystallography Open Database and relaxing it with the learned potential PET-OMat"}, "ground_state": {"method": "r²SCAN", "program": "our DFT code", "energy_above_hull_meV_per_atom": 10, "magnetic_order": "none"}, "notes_on_the_results": {"notes": ["Aligned by the mean electrostatic potential, HSE06's valence-band top lies 0.34 eV below r²SCAN's, and its conduction-band bottom 0.11 eV above r²SCAN's, whose gap is 3.16 eV with the supercell's settings. Unless it is said below, a deep level stays put while those edges move, so its depth changes by that edge's shift.", "At a charge of +1, it has 4 Se at 2.40 Å, where Zn had 4 Se at 2.45 Å. At a charge of −1, it has 1 Zn at 2.40 Å and 4 Se at 2.46 to 2.66 Å, where Zn had 4 Se at 2.45 Å, and lies 0.5 Å off the site, and one Zn atom has moved 1.2 Å towards the defect's site. At a charge of 0 the defect has the localised electron. 27% of its orbital is on one Al, with 41% in all on three Se nearby. The Al's 4 bonds to Se, of 2.40 Å, lengthen by between 0.08 and 0.17 Å. The Al moves 0.32 Å relative to those neighbours.", "These energies put the crystal 10 meV per atom above its competing phases of other formulas, which is within the functional's error, so it is taken as level with them, which narrows the chemical potentials' range or fixes them.", "The following capture's numbers are only for information, and aren't settled, since the energy of one of its two charges isn't. At a charge of 0 the defect can capture a hole from the valence-band top, which frees 3.13 eV. The atoms then move, by 4.3 amu^½ Å in mass-weighted distance, and give 0.77 eV to phonons, so the emission peaks at 2.36 eV. Of that relaxation, 0.10 eV is the correction for the cell's size, mostly for the ions' polarisation beyond it. The motion and its forces are only those within the cell. By the forces that set off that motion, the phonons' mean energy is 30 meV, and so the Huang–Rhys factor is 26. That makes the band 0.36 eV wide at half its height in the cold, and 0.49 eV at 300 K. The two states' parabolas cross 1.8 eV up, which is the classical barrier to capture without light. Any error in HSE06's gap passes into these energies.", "At a charge of 0 the electron is loosely trapped. In our tests such ones came out up to 1.1 eV deeper than in HSE06, so that charge's energy and levels aren't settled.", "These numbers aren't settled, and are only for information. The charges that came out stable are +1, 0 and −1. With the Fermi level at the valence-band top, the formation energy came out at 1.61 eV at a charge of 0. A localised carrier's energy is from an orbital of the distorted cell without it, and moves with its band edge from r²SCAN to HSE06. Counted from the valence-band top, the runs put the level (+1/0) at 3.13 eV and the level (0/−1) at 3.16 eV.", "With the Fermi level less than 1.52 eV above the valence-band top its energy is below zero, so it would form until it had pushed the Fermi level back.", "Only the nearest neighbours are listed, so longer bonds may be left out. HSE06 often makes so wide a gap too narrow, by a few tenths of an eV or, in the widest, by over 2 eV, so levels may lie further from one edge or both than is given, and one just inside the true gap may be missed. The edges' error also passes into the formation energies of charged states, and of those with a shallow or localised carrier."]}, "run_times": {"this_property": ["Our DFT code, r²SCAN single point (8 atoms, 75 k-points): 7 s on 4 vCPUs (AMD EPYC).", "Our DFT code, HSE06 single point with band energies (8 atoms, 32 k-points, bands at 1 k-point): 26 s on 16 vCPUs (AMD EPYC).", "Our DFT code, r²SCAN single point with band energies (8 atoms, 147 k-points, bands at 4 k-points): 8 s on 4 vCPUs (AMD EPYC).", "Our DFT code, r²SCAN DFPT Γ-point phonons, permittivity and Born charges with their ground state (8 atoms, 75 k-points, further k-points of its own for the field's response): 17 s on 16 vCPUs (AMD EPYC).", "pydefect, finite-size charge corrections, 17 runs: 2 to 3 s each on 4 vCPUs, summing to 39 s.", "Its runs, timed or not, include those on the perfect crystal, and any on an element, but not those behind its hull of competing phases."]}}